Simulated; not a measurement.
{"series": "On α-AlF₃(01-12) at its fivefold site, a compound of Al hands one Cl to one Al atom, and leaves with one of the surface's halogen atoms", "what_changes": "the ligands that stay", "about": "These values are gathered from the members' own records, and the series may have further members that aren't given here. A pair of members is compared in the methods that have both. The methods disagree on it if two put it in opposite orders, each by more than any stated margin, and it's otherwise too close to tell if one is within that margin. Signs are counted likewise. A percentage is null where the mean size is within the margin. Agreement between methods doesn't show that they're right.", "quantities": [{"quantity": "the largest rise on the whole way from the reactants to the products, any desorption included, in eV", "methods_and_checks": ["A model of a step in thermal atomic layer etching. Materials and reagents are varied systematically, so this pair needn't be a known or workable etch. A star marks what is bound to the surface. Each gas is the one written molecule, though some would condense or form dimers, as those of Al and Ga do strongly. Plane-wave PAW DFT on slabs in the DFT code, with no zero-point terms. A learned potential proposed the structures, r²SCAN+rVV10 converged them, and any other method is a single point on those. This sort missed our check against the temperatures at which chlorosilanes begin to exchange Cl for F on fluoride powders, which tests only an order. Over 14 cases, the path's highest point over the free reagent in r²SCAN+rVV10 put 16 of 22 like pairs (73%) in the measured order, where the mark was 75% and chance gives 50%. No other reagent or sort of surface was tested. Si(CH₃)₄, which doesn't react, lay above SiCl₄ on 5 of the 5 fluorides that have both values, where the mark was 5 of 6. No single step's measured barrier was found. RPBE has no dispersion term, so can put a state that dispersion binds, as it does a large adsorbed molecule, far too high. The methods' agreement is therefore also counted without it. A search with twice the effort and another seed led DFT to a highest saddle or a product over 0.1 eV lower in 8 of 28 repeated cases (by up to 1.19 eV), and to another sort of outcome in 3. On bare oxides alone, it found a lower one in 4 of 7. "], "members": [{"member": "AlCl(CH₃)₂", "note": "F* + AlCl(CH₃)₂ → Cl* + AlF(CH₃)₂. Al goes to a terminal F that isn't bonded to that Al atom. Once the gas had left, the ligand moved to another atom. In r²SCAN+rVV10 it is the leaving molecule's desorption (with any later settling of the surface), after the exchange, from the most strongly bound state that a separate search found, into which no path was calculated. Along the path alone it's 2.36 eV. No saddle was found on its path. Its own record lists a doubt.", "r²SCAN+rVV10": 2.94, "HSE06-D3(BJ)": 2.78, "rev-vdW-DF2": 2.55, "RPBE": 1.67, "ωB97M-V": 2.85}, {"member": "AlCl₂(CH₃)", "note": "F* + AlCl₂(CH₃) → Cl* + AlFCl(CH₃). Al goes to a terminal F that isn't bonded to that Al atom. Once the gas had left, the ligand moved to another atom. The path was followed only to where the leaving halogen is still bonded to the surface, so a saddle may follow, and the rise may be larger. No saddle was found on its path. Its own record lists a doubt.", "r²SCAN+rVV10": 3.03, "HSE06-D3(BJ)": 2.81, "rev-vdW-DF2": 2.52, "RPBE": 1.31, "ωB97M-V": 2.91}, {"member": "AlCl₃", "note": "F* + AlCl₃ → Cl* + AlFCl₂. Al goes to a terminal F that isn't bonded to that Al atom. Once the gas had left, the ligand moved to another atom. The path was followed only to where the leaving halogen is still bonded to the surface, so a saddle may follow, and the rise may be larger. No saddle was found on its path. Its own record lists a doubt.", "r²SCAN+rVV10": 3.0, "HSE06-D3(BJ)": 2.8, "rev-vdW-DF2": 2.48, "RPBE": 1.27, "ωB97M-V": 2.88}], "agreement": {"margin": 0.03, "all methods but RPBE": {"on_each_member's_sign": {"agree": 3, "disagree": 0}, "on_each_pair's_order": {"agree": 0, "disagree": 1, "too_close_to_tell": 2}}, "all methods": {"on_each_member's_sign": {"agree": 3, "disagree": 0}, "on_each_pair's_order": {"agree": 0, "disagree": 2, "too_close_to_tell": 1}}, "HSE06-D3(BJ) against r²SCAN+rVV10": {"on_each_member's_sign": {"agree": 3, "disagree": 0}, "on_each_pair's_order": {"agree": 0, "disagree": 0, "too_close_to_tell": 3}, "mean_difference": -0.193, "mean_absolute_difference_as_percent_of_the_mean_size": 6.5, "mean_absolute_difference_in_changes_between_members_as_percent_of_their_mean_size": 66.7}, "rev-vdW-DF2 against r²SCAN+rVV10": {"on_each_member's_sign": {"agree": 3, "disagree": 0}, "on_each_pair's_order": {"agree": 0, "disagree": 1, "too_close_to_tell": 2}, "mean_difference": -0.473, "mean_absolute_difference_as_percent_of_the_mean_size": 15.8, "mean_absolute_difference_in_changes_between_members_as_percent_of_their_mean_size": 144.4}, "ωB97M-V against r²SCAN+rVV10": {"on_each_member's_sign": {"agree": 3, "disagree": 0}, "on_each_pair's_order": {"agree": 1, "disagree": 0, "too_close_to_tell": 2}, "mean_difference": -0.11, "mean_absolute_difference_as_percent_of_the_mean_size": 3.7, "mean_absolute_difference_in_changes_between_members_as_percent_of_their_mean_size": 33.3}, "RPBE against r²SCAN+rVV10": {"on_each_member's_sign": {"agree": 3, "disagree": 0}, "on_each_pair's_order": {"agree": 0, "disagree": 2, "too_close_to_tell": 1}, "mean_difference": -1.57, "mean_absolute_difference_as_percent_of_the_mean_size": 52.6, "mean_absolute_difference_in_changes_between_members_as_percent_of_their_mean_size": 511.1}}}, {"quantity": "the reaction energy, in eV", "methods_and_checks": ["A model of a step in thermal atomic layer etching. Materials and reagents are varied systematically, so this pair needn't be a known or workable etch. A star marks what is bound to the surface. Each gas is the one written molecule, though some would condense or form dimers, as those of Al and Ga do strongly. Plane-wave PAW DFT on slabs in the DFT code, with no zero-point terms. A learned potential proposed the structures, r²SCAN+rVV10 converged them, and any other method is a single point on those. This sort missed our check against the temperatures at which chlorosilanes begin to exchange Cl for F on fluoride powders, which tests only an order. Over 14 cases, the path's highest point over the free reagent in r²SCAN+rVV10 put 16 of 22 like pairs (73%) in the measured order, where the mark was 75% and chance gives 50%. No other reagent or sort of surface was tested. Si(CH₃)₄, which doesn't react, lay above SiCl₄ on 5 of the 5 fluorides that have both values, where the mark was 5 of 6. No single step's measured barrier was found. RPBE has no dispersion term, so can put a state that dispersion binds, as it does a large adsorbed molecule, far too high. The methods' agreement is therefore also counted without it. A search with twice the effort and another seed led DFT to a highest saddle or a product over 0.1 eV lower in 8 of 28 repeated cases (by up to 1.19 eV), and to another sort of outcome in 3. On bare oxides alone, it found a lower one in 4 of 7. "], "members": [{"member": "AlCl(CH₃)₂", "note": "F* + AlCl(CH₃)₂ → Cl* + AlF(CH₃)₂. Once the gas had left, the ligand moved to another atom. A first search with the ligand held on the reacting atom put it 0.6 eV higher in r²SCAN+rVV10. Its own record lists a doubt.", "r²SCAN+rVV10": 0.14, "HSE06-D3(BJ)": 0.1, "rev-vdW-DF2": 0.11, "RPBE": 0.21, "ωB97M-V": 0.1}, {"member": "AlCl₂(CH₃)", "note": "F* + AlCl₂(CH₃) → Cl* + AlFCl(CH₃). Once the gas had left, the ligand moved to another atom. A first search with the ligand held on the reacting atom put it 0.7 eV higher in r²SCAN+rVV10. Its own record lists a doubt.", "r²SCAN+rVV10": 0.11, "HSE06-D3(BJ)": 0.08, "rev-vdW-DF2": 0.09, "RPBE": 0.19, "ωB97M-V": 0.07}, {"member": "AlCl₃", "note": "F* + AlCl₃ → Cl* + AlFCl₂. Once the gas had left, the ligand moved to another atom. A first search with the ligand held on the reacting atom put it 0.6 eV higher in r²SCAN+rVV10. Its own record lists a doubt.", "r²SCAN+rVV10": 0.12, "HSE06-D3(BJ)": 0.09, "rev-vdW-DF2": 0.1, "RPBE": 0.2, "ωB97M-V": 0.08}], "agreement": {"margin": 0.03, "all methods but RPBE": {"on_each_member's_sign": {"agree": 3, "disagree": 0}, "on_each_pair's_order": {"agree": 0, "disagree": 0, "too_close_to_tell": 3}}, "all methods": {"on_each_member's_sign": {"agree": 3, "disagree": 0}, "on_each_pair's_order": {"agree": 0, "disagree": 0, "too_close_to_tell": 3}}, "HSE06-D3(BJ) against r²SCAN+rVV10": {"on_each_member's_sign": {"agree": 3, "disagree": 0}, "on_each_pair's_order": {"agree": 0, "disagree": 0, "too_close_to_tell": 3}, "mean_difference": -0.0333, "mean_absolute_difference_as_percent_of_the_mean_size": 27.0, "mean_absolute_difference_in_changes_between_members_as_percent_of_their_mean_size": null}, "rev-vdW-DF2 against r²SCAN+rVV10": {"on_each_member's_sign": {"agree": 3, "disagree": 0}, "on_each_pair's_order": {"agree": 0, "disagree": 0, "too_close_to_tell": 3}, "mean_difference": -0.0233, "mean_absolute_difference_as_percent_of_the_mean_size": 18.9, "mean_absolute_difference_in_changes_between_members_as_percent_of_their_mean_size": null}, "ωB97M-V against r²SCAN+rVV10": {"on_each_member's_sign": {"agree": 3, "disagree": 0}, "on_each_pair's_order": {"agree": 0, "disagree": 0, "too_close_to_tell": 3}, "mean_difference": -0.04, "mean_absolute_difference_as_percent_of_the_mean_size": 32.4, "mean_absolute_difference_in_changes_between_members_as_percent_of_their_mean_size": null}, "RPBE against r²SCAN+rVV10": {"on_each_member's_sign": {"agree": 3, "disagree": 0}, "on_each_pair's_order": {"agree": 0, "disagree": 0, "too_close_to_tell": 3}, "mean_difference": 0.0767, "mean_absolute_difference_as_percent_of_the_mean_size": 62.2, "mean_absolute_difference_in_changes_between_members_as_percent_of_their_mean_size": null}}}]}